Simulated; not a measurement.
{"formula": "Li3Ni3IO8", "space_group": "R-3m", "property": "orbital make-up of the electronic states", "method": {"name": "r²SCAN+U (U = 2.4 eV on Ni), with Löwdin's projections of the states", "program": "our DFT code", "known_error": "In our tests on eleven compounds of Cr to Ni, VASP's U, which acts on other orbitals than our DFT code's, gave the d states 1 to 9 points more of the valence edge, in one made the lowest empty state another band's, and moved the d states' centre up by up to 0.4 eV and the anion's p down by up to 0.6 in the five where those were compared, while another choice of orbitals often changes a share by 10 to 60% of itself."}, "notes": ["Our DFT code projects the states on free atoms' orbitals, made orthogonal by Löwdin's method, and our own script averages over energy, so counts and shares are approximate.", "A shell's centre is the mean energy of the middle 80% of its filled states, over all its element's atoms, and its marks are the means around their 10% and 90% points. Its count includes its share of the bonds, so a formally empty shell has one too.", "What a shell has below the lowest energy that is counted, as in the 2s bands of N, O and F, is left out, so its count can be short.", "Energies are from the valence-band top, and states are counted down to −12 eV. A shell may have gaps between its marks, so its centre is a mean and needn't be a level. Weight in a distant band can pull a mark far out, and the centre too.", "The U lowers the filled states of the shell that it acts on and raises the empty ones, so these figures depend on its size.", "The shares of the highest filled and the lowest empty state are means over any states that are degenerate with them. Those within 0.3 eV can differ, since a flatter band nearby can outweigh that state.", "These states are calculated without spin–orbit coupling, which would split I 5p.", "The remaining notes are on the crystal's structure and ground state.", "In our tests on oxides of divalent Mn or Ni, the gap in r²SCAN with a U was mostly too narrow, by up to 1.8 eV.", "r²SCAN+U can choose the wrong magnetic order, or give one to a crystal that really has none."], "caution": "Some of these results are doubtful; see the notes after them.", "structure": {"cell": {"a": 6.016, "c": 14.534}, "sites": [["Li", "9d", 0.5, 0, 0.5], ["Ni", "9e", 0.5, 0, 0], ["I", "3a", 0, 0, 0], ["O", "6c", 0, 0, 0.2612], ["O", "18h", 0.1481, 0.8519, 0.0746]], "relaxed_in": "r²SCAN+U (U = 2.4 eV on Ni)", "starting_structure": "a calculated one from the Alexandria database"}, "values": {"filled_shells": {"Ni 3d": {"electrons_per_atom": 8.2, "centre_eV": -3.1, "lower_mark_eV": -5.5, "upper_mark_eV": -1.2}, "I 5p": {"electrons_per_atom": 1.4, "centre_eV": -7.91, "lower_mark_eV": -8.2, "upper_mark_eV": -6.7}, "O 2p": {"electrons_per_atom": 5.1, "centre_eV": -3.7, "lower_mark_eV": -6.9, "upper_mark_eV": -1.0}}, "shares_within_0.3_eV_of_the_valence_band_top_percent": {"O 2p": 71, "Ni 3d": 24, "the rest": 5}, "shares_within_0.3_eV_of_the_conduction_band_bottom_percent": {"O 2p": 50, "Ni 3d": 4, "the rest": 45}, "shares_of_the_highest_filled_state_percent": {"O 2p": 70, "Ni 3d": 24, "the rest": 5}, "shares_of_the_lowest_empty_state_percent": {"O 2p": 47, "Ni 3d": 5, "the rest": 48}}, "ground_state": {"method": "r²SCAN+U", "program": "our DFT code", "energy_above_hull_meV_per_atom": 55, "magnetic_order": "antiferromagnetic", "kind_of_order_is_decided_in_this_method": false}, "notes_on_the_results": {"notes": ["The rest of the states lies in shells that aren't named, such as most elements' outer s, or in no orbital, as between the atoms. At the conduction-band bottom it is so large that the named shells are a poor description. Most metals' empty p shells aren't projected on, so their neighbours' counts and shares take in part of that weight.", "The remaining notes are on the crystal's structure and ground state.", "The magnetic order is undecided, since the lowest states are too close to rank with confidence.", "The gap depends on the order: in r²SCAN+U and on the same k-points, another state, with a net moment of 6.0 μB per formula unit, has a gap that is 0.12 eV narrower."]}, "run_times": {"this_property": ["Our DFT code, r²SCAN+U single point with density of states (30 atoms, 5×5×5 k-mesh, 11×11×11 k-mesh for the density of states, spin-polarised): 2.2 min on 16 vCPUs (Intel Xeon)."]}}